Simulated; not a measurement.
{"formula": "GeO2", "space_group": "P4_12_12", "property": "Raman spectrum", "method": {"name": "harmonic modes at Γ, from force constants, Born charges and Raman tensors by perturbation theory in r²SCAN, with Placzek's formula for a powder's areas at 532 nm and 300 K, off resonance", "program": "The DFT code, with our own scripts for the modes, their symmetries and their areas", "known_error": "In our tests on 40 insulators, half of 110 measured Raman lines were met within 1.4%, and nine in ten within 7%; the line of largest area was the one that is measured strongest in 8 of 10 crystals (whose spectra we took from memory), and no efficiency was set against a measured one."}, "notes": ["Strongest means of largest area. Widths aren't calculated, and a narrow line may stand taller.", "Only a few kinds of bond are examined in naming a mode's motion, so it may also stretch others.", "The remaining notes are on the crystal's structure and ground state.", "The gap in r²SCAN is typically 20 to 30% too narrow, by our tests."], "values": {"lines_allowed_by_symmetry": 21, "strongest_line_cm-1": 435, "strongest_line_percent_of_area": 70, "strongest_line_efficiency_1e-9_per_cm_per_sr": 260, "total_efficiency_1e-9_per_cm_per_sr": 370, "lines": [{"frequency_cm-1": 72, "symmetry": "B1", "area_percent_of_strongest": 5, "kinetic_energy_and_motion": "O 59%, Ge 41%"}, {"frequency_cm-1": 106, "symmetry": "B1", "area_percent_of_strongest": 3, "kinetic_energy_and_motion": "O 66%, Ge 34%"}, {"frequency_cm-1": 143, "symmetry": "A1", "area_percent_of_strongest": 17, "kinetic_energy_and_motion": "Ge 85%, O 15%"}, {"frequency_cm-1": 144, "symmetry": "E", "area_percent_of_strongest": "<1", "kinetic_energy_and_motion": "O 54%, Ge 46%"}, {"frequency_cm-1": 203, "symmetry": "E", "area_percent_of_strongest": 3, "kinetic_energy_and_motion": "O 99%"}, {"frequency_cm-1": 209, "symmetry": "B2", "area_percent_of_strongest": 1, "kinetic_energy_and_motion": "O 75%, Ge 25%"}, {"frequency_cm-1": 249, "symmetry": "B1", "area_percent_of_strongest": "<1", "kinetic_energy_and_motion": "Ge 67%, O 33%"}, {"frequency_cm-1": 255, "symmetry": "A1", "area_percent_of_strongest": "<1", "kinetic_energy_and_motion": "O 98%"}, {"frequency_cm-1": 268, "symmetry": "E", "area_percent_of_strongest": "<1", "kinetic_energy_and_motion": "O 66%, Ge 34%"}, {"frequency_cm-1": 313, "symmetry": "E", "area_percent_of_strongest": "<1", "kinetic_energy_and_motion": "Ge 73%, O 27%"}, {"frequency_cm-1": 322, "symmetry": "B2", "area_percent_of_strongest": "<1", "kinetic_energy_and_motion": "O 55%, Ge 45%"}, {"frequency_cm-1": 435, "symmetry": "A1", "area_percent_of_strongest": 100, "kinetic_energy_and_motion": "O 97%"}, {"frequency_cm-1": 476, "symmetry": "E", "area_percent_of_strongest": "<1", "kinetic_energy_and_motion": "O 73%, Ge 27%"}, {"frequency_cm-1": 545, "symmetry": "B1", "area_percent_of_strongest": 7, "kinetic_energy_and_motion": "O 52%, Ge 48%"}, {"frequency_cm-1": 556, "symmetry": "B2", "area_percent_of_strongest": "<1", "kinetic_energy_and_motion": "O 70%, Ge 30%"}, {"frequency_cm-1": 587, "symmetry": "E", "area_percent_of_strongest": 1, "kinetic_energy_and_motion": "O 69%, Ge 31%"}, {"frequency_cm-1": 842, "symmetry": "A1", "area_percent_of_strongest": 2, "kinetic_energy_and_motion": "O 90%; stretches Ge–O"}, {"frequency_cm-1": 846, "symmetry": "E", "area_percent_of_strongest": "<1", "kinetic_energy_and_motion": "O 90%; stretches Ge–O"}, {"frequency_cm-1": 850, "symmetry": "B1", "area_percent_of_strongest": "<1", "kinetic_energy_and_motion": "O 90%; stretches Ge–O"}, {"frequency_cm-1": 941, "symmetry": "B2", "area_percent_of_strongest": "<1", "kinetic_energy_and_motion": "O 100%; stretches Ge–O"}, {"frequency_cm-1": 947, "symmetry": "E", "area_percent_of_strongest": "<1", "kinetic_energy_and_motion": "O 91%; stretches Ge–O"}], "optical_modes_by_where_symmetry_allows_them": {"Raman": "4A1 + 5B1 + 4B2", "infrared": "4A2", "Raman and infrared": "8E"}, "mean_electronic_permittivity": 2.78}, "measured": ["Measured on GeO2 (P42/mnm): electronic permittivity 4.4 (along c).", "Measured on GeO2 (P42/mnm): electronic permittivity 4.1 (in the basal plane)."], "structure": {"cell": {"a": 4.98, "c": 7.11}, "sites": [["Ge", "4a", 0.1742, 0.1742, 0], ["O", "8b", 0.1671, 0.7742, 0.4573]], "relaxed_in": "r²SCAN", "starting_structure": "a calculated one from the Materials Project"}, "ground_state": {"method": "r²SCAN", "program": "dft", "energy_above_hull_meV_per_atom": 72, "magnetic_order": "none"}, "notes_on_the_results": {"notes": ["In the vibration at 435 cm⁻¹, with the largest move of an atom taken as 0.1 Å, the first-order changes of length include +0.04 to +0.05 Å for Ge–O (1.74 to 1.75 Å long).", "Polar modes are given at their transverse frequencies, with only the Raman area that is scattered within about 15 cm⁻¹ of those. Their longitudinal and oblique waves scatter at other frequencies, up to 963 cm⁻¹, and are left out of the lines, the total and the shares.", "A separate calculation of its harmonic spectrum, by frozen waves, found no imaginary mode at its own wavevectors.", "The remaining notes are on the crystal's structure and ground state.", "The crystal lies 72 meV per atom above another structure of this formula, one from the Materials Project in space group P4_2/mnm."]}, "run_times": {"this_property": ["r²SCAN DFPT Γ-point phonons, permittivity and Born charges with their ground state (12 atoms, 64 k-points, further k-points of its own for the field's response): 24 s on 16 vCPUs (AMD EPYC).", "r²SCAN DFPT Raman tensors and χ⁽²⁾ with their ground state (12 atoms, 48 k-points, further k-points of its own for the field's response): 38 s on 16 vCPUs (AMD EPYC).", "Together these used 17 vCPU-minutes."]}}